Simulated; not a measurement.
{"formula": "Mn2Al3Si3O11(OH)3", "space_group": "P2_1/m", "property": "the elastic constants, and the bulk, shear and Young's moduli", "method": {"name": "small strains, starting from the crystal as relaxed in PBE+U (U = 3.9 eV on Mn)", "program": "our DFT code", "run_in": "PBE+U", "as_run": ["Our DFT code strained the relaxed crystal, in PBE+U."], "in_general": "The cell is strained slightly along each independent direction, its atoms are relaxed, and the elastic constants are read from the stresses, in the ground state's own method and magnetic order. The moduli are Hill's means for a dense polycrystal at 0 K. They say how a perfect crystal gives at first, and nothing of when it yields or breaks. Our DFT code, VASP or ABINIT gives the forces and stresses, and our own scripts fit the constants to them. Outside our DFT code they also relax the atoms, and they correct VASP's stress for its cutoff.", "caveats": ["This is ideal sursassite. The mineral also holds some Ca, Mg and Fe."]}, "notes": ["Our DFT code strained the relaxed crystal, in PBE+U."], "structure": {"cell": {"a": 8.774, "b": 5.828, "c": 9.799, "beta": 109.44}, "sites": [["Mn", "2e", 0.2499, 0.25, 0.3267], ["Mn", "2e", 0.3334, 0.25, 0.689], ["Al", "2a", 0, 0, 0], ["Al", "2b", 0.5, 0, 0], ["Al", "2c", 0, 0, 0.5], ["H", "2e", 0.0542, 0.25, 0.7313], ["H", "2e", 0.2065, 0.25, 0.9689], ["H", "2e", 0.4513, 0.25, 0.1763], ["Si", "2e", 0.6587, 0.25, 0.4885], ["Si", "2e", 0.7067, 0.25, 0.8059], ["Si", "2e", 0.8073, 0.25, 0.1934], ["O", "2e", 0.06, 0.25, 0.6307], ["O", "2e", 0.0871, 0.25, 0.924], ["O", "2e", 0.4139, 0.25, 0.067], ["O", "2e", 0.4969, 0.25, 0.3504], ["O", "2e", 0.5698, 0.25, 0.8904], ["O", "2e", 0.5931, 0.25, 0.6315], ["O", "2e", 0.9142, 0.25, 0.0835], ["O", "2e", 0.9485, 0.25, 0.3604], ["O", "4f", 0.1858, 0.5169, 0.167], ["O", "4f", 0.227, 0.5135, 0.4993], ["O", "4f", 0.3079, 0.5229, 0.8341]], "relaxed_in": "PBE+U (U = 3.9 eV on Mn)", "starting_structure": "a measured one from the Crystallography Open Database"}, "values": {"bulk_modulus_in_GPa": 125, "shear_modulus_in_GPa": 74, "Young's_modulus_in_GPa": 185}, "notes_on_the_results": {"notes": ["Elastic constants in GPa (atoms relaxed under strains of about 1%, x along a and y in the plane of a and b): C₁₁ = 197, C₁₂ = 81.6, C₁₃ = 75.0, C₂₂ = 263, C₂₃ = 58.0, C₃₃ = 249, C₄₄ = 58.6, C₅₅ = 74.8, C₆₆ = 83.6, C₁₅ = 21.4, C₂₅ = 17.6, C₃₅ = −1.4, C₄₆ = 15.4.", "A polycrystal, by Hill's mean: bulk modulus 125 GPa, shear modulus 73.8 GPa, Young's modulus 185 GPa, Poisson's ratio 0.25."]}, "run_times": {"this_calculation": ["Our DFT code, PBE+U relaxation in a fixed cell for the elastic constants, 9 runs (50 atoms, 50 k-points, spin-polarised): from 85 s to 3.7 min (both of those: 6 steps) on 16 vCPUs, summing to 26 min."]}}